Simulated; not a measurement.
{"formula": "CdCo2Br6", "space_group": "C2/m", "property": "magnetic ground state among collinear orders", "method": {"name": "r²SCAN+U+rVV10 (U = 2.3 eV on Co)", "program": "dft", "known_error": "On oxides and halides with a U in our tests, it told rightly whether a magnet has a net moment or is an antiferromagnet in 158 of 184, missed measured ordered moments by 0.3 μB on average, and gave an order to 10 of 11 that really have none. Its competing phases and elements may have used any of our builds. Put on one zero, their energies agreed within 0.13 meV per atom in nine of ten, but about one magnetic run in fifty ended in another state."}, "notes": ["The moments are spins alone, and a site's is that within a sphere whose radius is about 0.4 of its atom's shortest bond.", "A label such as Br1 counts that element's sites, in the structure's order.", "In our tests on five chlorides and bromides, the gap in r²SCAN with a U was up to 1.5 eV too narrow."], "caution": "Some of these results are doubtful; see the notes after them.", "structure": {"cell": {"a": 12.869, "b": 3.963, "c": 10.445, "beta": 96.79}, "sites": [["Cd", "2a", 0, 0, 0], ["Co", "4i", 0.288, 0, 0.2739], ["Br", "4i", 0.1006, 0, 0.2416], ["Br", "4i", 0.1509, 0, 0.6046], ["Br", "4i", 0.3628, 0, 0.0681]], "relaxed_in": "r²SCAN+U+rVV10 (U = 2.3 eV on Co)", "starting_structure": "a calculated one from the Alexandria database"}, "values": {"magnetic_order": "antiferromagnetic", "kind_of_order_is_decided_in_this_method": true, "net_moment_μB_per_formula_unit": 0.0, "site_moments_μB": {"Co": [2.6, -2.6], "Br1": [0.04, -0.04]}, "list_of_orders": [{"order": "the ground state's order (spins opposed in all of the Co–Co pairs at 3.97 Å, half at 5.33 Å, half at 6.02 Å, half at 6.73 Å and all at 6.79 Å)", "energy_meV_per_magnetic_atom": -14.0}, {"order": "spins opposed in all of the Co–Co pairs at 3.97 Å, half at 5.33 Å, half at 6.02 Å, half at 6.73 Å and none at 6.79 Å", "energy_meV_per_magnetic_atom": -13.4}, {"order": "spins opposed in none of the Co–Co pairs at 3.97 Å, all at 5.33 Å, all at 6.02 Å, none at 6.73 Å and all at 6.79 Å", "energy_meV_per_magnetic_atom": -1.1}, {"order": "spins opposed in none of the Co–Co pairs at 3.97 Å, none at 5.33 Å, all at 6.02 Å, none at 6.73 Å and none at 6.79 Å", "energy_meV_per_magnetic_atom": -1.0}, {"order": "parallel spins", "energy_meV_per_magnetic_atom": 0}]}, "ground_state": {"method": "r²SCAN+U+rVV10", "program": "dft", "energy_above_hull_meV_per_atom": 74}, "notes_on_the_results": {"notes": ["By their coarse meshes of k-points, the list's energies can be several meV off.", "Spins are opposed in all of the Co–Co pairs at 3.96 Å and in half at 5.32 Å. The spins form (110) layers 1.6 to 2.2 Å apart, two up and two down.", "This is the lowest state found from 11 collinear starts. The list's distances and energies, per Co, are from rougher runs with fewer k-points, on the structure relaxed from parallel spins. With the two compared states relaxed and with the full k-points, this state lies 14.2 meV per Co below parallel spins. The list leaves out further states, from −0.9 up.", "The electrons with a U may settle in several states, and this is the lowest that a search found in this cell."]}}